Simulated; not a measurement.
{"formula": "TiW", "space_group": "P2_1/m", "property": "plasma frequency and Fermi velocity", "method": {"name": "r²SCAN", "program": "The DFT code and BoltzTraP2 26.3.1", "known_error": "In our tests on 28 metals, its plasma frequencies missed the measured ones by 13% in the median and were mostly too high, most of all in the magnets Fe and FeSn, at 1.7 and 2.6 times the measured."}, "notes": ["BoltzTraP2 interpolated the bands from 9198 irreducible k-points. The sums over the Fermi surface are at 300 K, without spin–orbit coupling. The plasma frequency is Drude's, unscreened. All electrons are taken to have one mean free path λ, which isn't calculated. Correlations that make electrons heavier are left out.", "These are the figures of the magnetic order that is given, and can change much with that order.", "The remaining notes are on the crystal's structure and ground state.", "r²SCAN can give a metal moments that are too large, or that the real one lacks, and can choose the wrong order."], "structure": {"cell": {"a": 6.355, "b": 4.496, "c": 6.967, "beta": 103.06}, "sites": [["Ti", "2e", 0.0347, 0.25, 0.1675], ["Ti", "2e", 0.5488, 0.25, 0.1689], ["Ti", "2e", 0.7066, 0.25, 0.8269], ["W", "2e", 0.2067, 0.25, 0.8255], ["W", "2e", 0.373, 0.25, 0.5013], ["W", "2e", 0.8783, 0.25, 0.5069]], "relaxed_in": "r²SCAN", "starting_structure": "a calculated one from the Open Quantum Materials Database"}, "values": {"plasma_frequency_eV": 3.64, "rms_fermi_velocity_1e5_m_per_s": 2.79, "resistivity_times_mean_free_path_1e-16_ohm_m2": 11.5, "lowest_plasma_frequency_eV": 2.78, "highest_plasma_frequency_eV": 4.55, "resistivity_times_mean_free_path_along_best_axis_1e-16_ohm_m2": 7.5, "resistivity_times_mean_free_path_along_worst_axis_1e-16_ohm_m2": 20.5}, "ground_state": {"method": "r²SCAN", "program": "dft", "energy_above_hull_meV_per_atom": 68, "magnetic_order": "antiferromagnetic"}, "notes_on_the_results": {"notes": ["The plasma frequency is 4.55 eV along a, 3.37 along b and 2.78 normal to the ab plane, with a root mean square of 3.64. On their own k-mesh, these sums have 1.05 states per eV and atom at the Fermi level.", "The resistivity times λ is 7.50 × 10⁻¹⁶ Ω m² along a, 12.6 along b and 20.5 normal to the ab plane, with a harmonic mean of 11.5.", "The remaining notes are on the crystal's structure and ground state.", "Another structure of this formula, one from OQMD in space group Cmmm, lies 22 meV per atom below the crystal."]}, "run_times": {"this_property": ["r²SCAN single point with band energies, 59 runs (24 atoms, 240 k-points, spin-polarised): from 1.8 min (bands at 65 k-points) to 6.3 min (bands at 160 k-points) on 16 vCPUs (AMD EPYC), summing to 3.2 h.", "BoltzTraP2, band interpolation and Boltzmann transport, 4 runs (24 atoms): from 5 s (50 bands, 65 irreducible k-points) to 16 s (52 bands, 1,165 irreducible k-points) on 4 vCPUs, summing to 36 s.", "BoltzTraP2, band interpolation and Boltzmann transport, 2 runs (24 atoms): 2.4 min (50 bands, 3,180 irreducible k-points) and 4.9 min (52 bands, 9,198 irreducible k-points) on 32 vCPUs (AMD EPYC).", "Together these used 55 vCPU-hours."]}}